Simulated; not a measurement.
{"formula": "CuCrVS4", "space_group": "Imma", "property": "relaxed structure and formation energy", "method": {"name": "r²SCAN", "program": "dft", "known_error": "On magnetic metals in our tests, it missed measured formation enthalpies by 0.08 eV per atom and volumes by 2% on average. Its competing phases and elements may have used any of our builds. Put on one zero, their energies agreed within 0.13 meV per atom in nine of ten, but about one magnetic run in fifty ended in another state."}, "notes": ["A learned potential took the relaxation's first steps, and DFT finished it. No distortion of lower symmetry was looked for, except any that an order of spins or orbitals brings, so the crystal may be unstable against one.", "The hull is built from a list of measured and predicted phases of these elements, in the same method. Most of those were relaxed by a learned potential and then loosely by DFT, which in a few left the potential's cell as it was.", "In our tests the cohesive energies of 22 transition metals missed by 0.4 eV per atom on average, and a compound carries its elements' errors in proportion.", "The states at the Fermi level are averaged over about 0.1 eV.", "A label such as S1 counts that element's sites, in the structure's order.", "The formation energy is relative to fcc Cu, antiferromagnetic bcc Cr, bcc V and orthorhombic S₈.", "Our list of phases has no other structure of this formula, so none was compared.", "The relaxed crystal is itself among the listed phases, one from the Materials Project.", "Without a U, r²SCAN can turn an insulating sulfide or selenide with moments into a metal, as r²SCAN did GaV₄S₈ in our tests, though most such metals had no gap in HSE06 either.", "r²SCAN can give a metal moments that are too large, or that the real one lacks, and can choose the wrong order."], "values": {"formation_energy_eV_per_atom": -0.95, "energy_above_hull_meV_per_atom": 4, "cohesive_energy_eV_per_atom": 4.36, "band_gap_eV": 0.0, "states_at_fermi_level_per_eV_per_atom": 0.33, "unenhanced_sommerfeld_coefficient_mJ_per_K2_per_mol_of_atoms": 0.78, "density_g_per_cm3": 4.1, "volume_Å3_per_atom": 17.06, "magnetic_order": "ferromagnetic", "kind_of_order_is_decided_in_this_method": true, "net_moment_μB_per_formula_unit": 4.05, "dimensions_of_bonding": 3, "is_polar": false, "nearest_neighbours_Å": {"Cu–S": 2.24, "Cr–S": 2.39, "V–S": 2.4}, "neighbours": {"Cu": "4 S (2 at 2.24 and 2 at 2.25 Å) [CuS₄ tetrahedron]", "Cr": "6 S (4 at 2.39 and 2 at 2.41 Å) [CrS₆ octahedron, angles 85 to 95°]", "V": "6 S at 2.40 Å [VS₆ octahedron, angles 87 to 93°]", "S1": "1 Cu at 2.25 Å, 2 V at 2.40 Å and 1 Cr at 2.41 Å", "S2": "1 Cu at 2.24 Å, 2 Cr at 2.39 Å and 1 V at 2.40 Å"}, "shortest_distances_of_other_pairs_Å": {"V–V": 3.41, "Cr–V": 3.49, "Cr–Cr": 3.52}, "lowest_mixture_of_other_formulas": [{"formula": "CuCr2S4", "space_group": "Fd-3m", "share_of_atoms": 0.5, "formation_energy_eV_per_atom": -0.89, "structure_is_from": "the Materials Project"}, {"formula": "V5S8", "space_group": "C2/m", "share_of_atoms": 0.309, "formation_energy_eV_per_atom": -1.2, "structure_is_from": "the Materials Project"}, {"formula": "Cu3VS4", "space_group": "P-43m", "share_of_atoms": 0.191, "formation_energy_eV_per_atom": -0.718, "structure_is_from": "the Materials Project"}], "energy_above_that_mixture_meV_per_atom": 4}, "structure": {"cell": {"a": 6.824, "b": 7.038, "c": 9.947}, "sites": [["Cu", "4e", 0, 0.25, 0.6269], ["Cr", "4a", 0, 0, 0], ["V", "4c", 0.25, 0.25, 0.25], ["S", "8h", 0, 0.0108, 0.242], ["S", "8i", 0.2375, 0.25, 0.0089]], "relaxed_in": "r²SCAN", "before_relaxation": {"source": "a calculated one from the Materials Project", "space_group": "Imma", "cell": {"a": 6.853, "b": 7.08, "c": 9.915}, "sites": [["Cu", "4e", 0, 0.25, 0.627], ["Cr", "4a", 0, 0, 0], ["V", "4c", 0.25, 0.25, 0.25], ["S", "8h", 0, 0.0125, 0.2424], ["S", "8i", 0.2344, 0.25, 0.0094]]}}, "notes_on_the_results": {"notes": ["Through its 4 S, Cu shares corners with 6 Cr and 6 V. Through its 6 S, Cr shares edges with 2 Cr and 4 V, and corners with 6 Cu. Through its 6 S, V shares edges with 4 Cr and 2 V, and corners with 6 Cu."]}, "run_times": {"relaxation_and_ground_state": ["The learned potential PET-OMat, first guess at the structure, which DFT may not use (14 atoms): 12 s on 4 vCPUs (AMD EPYC).", "r²SCAN single point, 17 runs: from 10 s (14 atoms, 48 k-points, spin-polarised) to 11 min (28 atoms, 108 k-points, spin-polarised, light settings) on 4 vCPUs, summing to 36 min.", "r²SCAN relaxation, 2 runs (14 atoms, 192 k-points, spin-polarised): 57 s (5 steps) and 59 s (6 steps) on 4 vCPUs (Intel Xeon 6975P-C).", "r²SCAN single point with band energies, 2 runs (14 atoms, 384 k-points, spin-polarised): 34 s (bands at 4 k-points) and 85 s (bands at 176 k-points) on 4 vCPUs (AMD EPYC).", "Together these used 2.7 vCPU-hours."]}}